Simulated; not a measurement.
{"formula": "Ba(BF4)(PF6)", "space_group": "P-62m", "property": "electronic permittivity and Born charges", "method": {"name": "HSE06 perturbation theory, with the ions held, on the structure from r²SCAN", "program": "dft", "known_error": "In our tests of HSE06 on 19 crystals without moments, the electronic permittivity was typically 2% from the measured one, and at worst 35% too low."}, "notes": ["The indices and the reflectance, at normal incidence, hold well below the gap and above the vibrations, and the polarisability is by Clausius and Mossotti's relation. A single permittivity is a mean over directions, and the single index and the reflectance follow from the mean electronic permittivity. The principal indices are listed lowest first, and the birefringence is their spread.", "Tensors have x along a and y in the plane of a and b, and a Born tensor is that of the atom at its site's listed position, with a row for each direction of the field. An element's sites are numbered in the structure's order.", "The remaining notes are on the crystal's structure and ground state.", "The gap of a halide in r²SCAN is typically 25 to 35% too narrow, by our tests."], "caution": "Some of these results are doubtful; see the notes after them.", "structure": {"cell": {"a": 10.407, "c": 6.171}, "sites": [["Ba", "1a", 0, 0, 0], ["Ba", "2d", "1/3", "2/3", 0.5], ["B", "3g", 0.2486, 0, 0.5], ["P", "3f", 0.5623, 0, 0], ["F", "3f", 0.4098, 0, 0], ["F", "3f", 0.7174, 0, 0], ["F", "6i", 0.1717, 0, 0.3148], ["F", "6k", 0.1264, 0.39, 0.5], ["F", "12l", 0.1276, 0.6276, 0.1861]], "relaxed_in": "r²SCAN", "starting_structure": "a calculated one from the Materials Project"}, "values": {"electronic_permittivity": 1.82, "refractive_index": 1.35, "principal_refractive_indices": [1.348, 1.348, 1.351], "birefringence": 0.003, "reflectance_below_the_gap": 0.022, "electronic_polarisability_Å3_per_formula_unit": 9.89, "electronic_permittivity_tensor": [[1.82, 0, 0], [0, 1.82, 0], [0, 0, 1.83]], "born_charges_e": [{"site": "Ba1", "mean": 2.7, "tensor": [[2.56, 0, 0], [0, 2.56, 0], [0, 0, 2.98]]}, {"site": "Ba2", "mean": 2.68, "tensor": [[2.74, -0.01, 0], [0.01, 2.74, 0], [0, 0, 2.57]]}, {"site": "B", "mean": 2.51, "tensor": [[2.58, 0, 0], [0, 2.47, 0], [0, 0, 2.48]]}, {"site": "P", "mean": 4.03, "tensor": [[3.75, 0, 0], [0, 4.19, 0], [0, 0, 4.14]]}, {"site": "F1", "mean": -0.77, "tensor": [[-1.08, 0, 0], [0, -0.61, 0], [0, 0, -0.62]]}, {"site": "F2", "mean": -0.89, "tensor": [[-1.47, 0, 0], [0, -0.61, 0], [0, 0, -0.6]]}, {"site": "F3", "mean": -0.96, "tensor": [[-1.02, 0, -0.58], [0, -0.56, 0], [-0.55, 0, -1.29]]}, {"site": "F4", "mean": -0.97, "tensor": [[-0.74, -0.41, 0], [-0.41, -1.61, 0], [0, 0, -0.57]]}, {"site": "F5", "mean": -0.93, "tensor": [[-1.01, -0.21, -0.47], [-0.2, -0.67, -0.2], [-0.46, -0.21, -1.1]]}]}, "ground_state": {"method": "r²SCAN", "program": "dft", "energy_above_hull_meV_per_atom": 0, "magnetic_order": "none"}, "notes_on_the_results": {"notes": ["The structure's stability wasn't tested in HSE06. In r²SCAN a vibration at Γ is imaginary, at 38i cm⁻¹."]}, "run_times": {"this_property": ["HSE06 single point (39 atoms, 12 k-points): 47 s on 16 vCPUs (AMD EPYC).", "HSE06 DFPT permittivity and Born charges with their ground state (39 atoms, 12 k-points): 6.6 min on 32 vCPUs (AMD EPYC).", "Together these used 3.7 vCPU-hours."]}}